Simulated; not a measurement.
{"formula": "CsLuFeSe3", "space_group": "P2_1/m", "property": "electric field gradients and quadrupole couplings", "method": {"name": "r²SCAN+rVV10", "program": "dft", "known_error": "In our tests on 74 crystals, none a known magnet or with a U, 83 quadrupole couplings lay typically 10% from the measured ones, but small ones can be far off, and in four salts with nearly degenerate d orbitals Fe's Mössbauer splittings were mostly 1.6 to 3 times too large."}, "notes": ["The gradients are for atoms at rest. Vzz is the tensor's principal value of largest size. A coupling is the size of eQVzz/h, for the isotope's tabulated quadrupole moment Q (Stone, IAEA, INDC(NDS)-0833, 2021). A site's number counts its element's sites in the structure's order.", "Spin–orbit coupling is left out, which can move the gradients at and beside Lu. In our tests it moved some heavy elements' by next to nothing, and Bi's in Bi₂Se₃ by over half.", "The gradients are those of the magnetic state, whose order, uneven filling of the orbitals or slight distortion can give a site a gradient or an asymmetry that the structure's symmetry forbids. Where it makes a site's atoms differ, the largest is given. An NQR line leaves out the hyperfine field of that order, which would split it.", "The remaining notes are on the crystal's structure and ground state.", "r²SCAN's large moments can open a gap in a chalcogenide or pnictide of Fe, Co or Ni that is really a metal, as FeSe is, though a real gap may also be over twice as wide.", "r²SCAN+rVV10 can choose the wrong magnetic order, or give one to a crystal that really has none.", "r²SCAN puts the magnetic metals Cr, Fe and Co too low in energy beside many of their compounds, so this crystal's energy above the hull may be too high."], "values": {"sites": {"Cs": {"Vzz_1e21_V_per_m2": -7.98, "asymmetry": 0.62, "Vzz_axis": "at 35° to its shortest bond (to Se)", "isotope": "133Cs", "quadrupole_coupling_size_MHz": 0.662, "highest_NQR_line_MHz": 0.136}, "Lu": {"Vzz_1e21_V_per_m2": 3.54, "asymmetry": 0.3, "isotope": "175Lu", "quadrupole_coupling_size_MHz": 299, "highest_NQR_line_MHz": 63.5}, "Fe": {"Vzz_1e21_V_per_m2": -5.92, "asymmetry": 0.68}, "Se1": {"Vzz_1e21_V_per_m2": 6.29, "asymmetry": 0.14}, "Se2": {"Vzz_1e21_V_per_m2": 0.79, "asymmetry": 0.28}, "Se3": {"Vzz_1e21_V_per_m2": -5.53, "asymmetry": 0.7}}}, "structure": {"cell": {"a": 9.677, "b": 4.02, "c": 9.96, "beta": 112.84}, "sites": [["Cs", "2e", 0.2148, 0.25, 0.2393], ["Lu", "2e", 0.6648, 0.25, 0.1422], ["Fe", "2e", 0.0706, 0.25, 0.589], ["Se", "2e", 0.1259, 0.25, 0.8478], ["Se", "2e", 0.5268, 0.25, 0.8434], ["Se", "2e", 0.7955, 0.25, 0.4569]], "relaxed_in": "r²SCAN+rVV10", "starting_structure": "a calculated one from the Open Quantum Materials Database"}, "ground_state": {"method": "r²SCAN+rVV10", "program": "dft", "energy_above_hull_meV_per_atom": 30, "magnetic_order": "antiferromagnetic"}, "run_times": {"this_property": ["r²SCAN+rVV10 single point with electric field gradients (24 atoms, 60 k-points, spin-polarised): 2.9 min on 16 vCPUs (Intel Xeon)."]}}